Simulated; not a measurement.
{"formula": "MnP4O12", "space_group": "P2_1/c", "property": "band gap", "method": {"name": "HSE06, without phonons or spin–orbit coupling", "program": "dft", "known_error": "In our tests on 44 magnetic insulators of 3d metals, HSE06 missed the measured gap, mostly an edge of absorption, by 0.7 eV on average, and was usually too wide."}, "notes": ["The least direct gap is taken within one spin.", "Excitations within a partly filled d shell can absorb light far below this gap.", "Coordinates of k are in the reciprocal axes of the conventional cell.", "The remaining notes are on the crystal's structure and ground state.", "r²SCAN+U can choose the wrong magnetic order, or give one to a crystal that really has none."], "caution": "The crystal's structure or ground state is in some doubt; see the notes after the results.", "structure": {"cell": {"a": 7, "b": 8.643, "c": 8.283, "beta": 125.56}, "sites": [["Mn", "2a", 0, 0, 0], ["P", "4e", 0.2086, 0.2422, 0.3485], ["P", "4e", 0.4533, 0.0667, 0.7417], ["O", "4e", 0.0201, 0.172, 0.1507], ["O", "4e", 0.1252, 0.1153, 0.892], ["O", "4e", 0.2985, 0.5723, 0.7043], ["O", "4e", 0.2986, 0.1156, 0.5105], ["O", "4e", 0.3588, 0.5737, 0.2665], ["O", "4e", 0.4254, 0.2154, 0.8448]], "relaxed_in": "r²SCAN+U (U = 1.7 eV on Mn)", "starting_structure": "a calculated one from the Alexandria database"}, "values": {"band_gap_eV": 2.72, "gap_type": "between opposite spins", "valence_top_at": "zone-boundary point k = (0.5, 0, 0)", "conduction_bottom_at": "Γ", "least_direct_gap_eV": 2.75, "least_direct_gap_at": "zone-boundary point k = (0.5, 0, 0)", "sizes_of_the_largest_moments_within_atomic_spheres_μB": {"Mn": 2.56}}, "ground_state": {"method": "r²SCAN+U", "program": "dft", "energy_above_hull_meV_per_atom": 41, "band_gap_eV": 1.55, "magnetic_order": "ferromagnetic", "kind_of_order_is_decided_in_this_method": false}, "notes_on_the_results": {"notes": ["The valence top is in the minority spin, and the conduction bottom in the other.", "The remaining notes are on the crystal's structure and ground state.", "Another structure of this formula, one from the Materials Project in space group Pbcn, lies 10 meV per atom below the crystal.", "The magnetic order is undecided, since the lowest states are too close to rank with confidence."]}, "run_times": {"this_property": ["HSE06 single point with band energies (34 atoms, 20 k-points, bands at 8 k-points, spin-polarised): 68 s on 16 vCPUs (AMD EPYC)."]}}